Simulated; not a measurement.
{"formula": "C16H26Cl2N2O16", "space_group": "P-1", "property": "band gap under pressure", "method": {"name": "r²SCAN+rVV10, from cells of slightly less and more volume with the shape and atoms relaxed, at 0 K", "program": "dft", "known_error": "In our tests of r²SCAN on nine mostly stiff crystals without moments, the gap's dE/d ln V was on average 1.0 eV from the measured one and its dE/dP 7 meV per GPa, though a soft crystal's error per GPa can be many times that."}, "notes": ["Its molecules, chains or layers are only weakly bound to one another, so the modulus, and any slope per GPa, is rough.", "The remaining notes are on the crystal's structure and ground state.", "In a crystal of molecules, the gap in r²SCAN+rVV10 was typically 35 to 45% narrower than by G₀W₀ in our tests."], "caution": "The crystal's structure or ground state is in some doubt; see the notes after the results.", "values": {"gap_slope_with_pressure_meV_per_GPa": -82.9, "gap_slope_with_log_volume_eV": 1.62, "least_direct_gap_slope_with_log_volume_eV": 1.47, "hydrostatic_bulk_modulus_GPa": 19.6}, "structure": {"cell": {"a": 7.844, "b": 8.118, "c": 10.314, "alpha": 97.02, "beta": 116.37, "gamma": 104.99}, "sites": [["C", "2i", -0.0055, 0.4216, 0.1966], ["C", "2i", 0.0424, 0.5038, 0.5828], ["C", "2i", 0.231, 0.0729, 0.3848], ["C", "2i", 0.2417, 0.9204, 0.4442], ["C", "2i", 0.2516, 0.0657, 0.2542], ["C", "2i", 0.2718, 0.784, 0.377], ["C", "2i", 0.2966, 0.6267, 0.4318], ["C", "2i", 0.2839, 0.9257, 0.1959], ["H", "2i", 0.0694, 0.4783, 0.8427], ["H", "2i", 0.0697, 0.3825, 0.605], ["H", "2i", 0.1263, 0.706, 0.8449], ["H", "2i", 0.1049, 0.4146, 0.1614], ["H", "2i", 0.1435, 0.3627, 0.397], ["H", "2i", 0.184, 0.6156, 0.6532], ["H", "2i", 0.2118, 1.0259, 0.6052], ["H", "2i", 0.2448, 0.1726, 0.2011], ["H", "2i", 0.3066, 0.9121, 0.0997], ["H", "2i", 0.3638, 0.6581, 0.5535], ["H", "2i", 0.3937, 0.5795, 0.3988], ["H", "2i", 0.4141, 0.4022, 0.7273], ["H", "2i", 0.4217, 0.427, 0.1544], ["O", "2i", 0.2085, 0.2676, 0.9627], ["O", "2i", 0.262, 1.0046, 0.8911], ["O", "2i", 0.2236, 0.2021, 0.7387], ["O", "2i", 0.2246, 0.9151, 0.5667], ["O", "2i", 0.2092, 0.1984, 0.4526], ["O", "2i", 0.2944, 0.7883, 0.2539], ["O", "2i", 0.5222, 0.2852, 0.9761], ["O", "2i", 0.4991, 0.5192, 0.7378], ["N", "2i", 0.1006, 0.4709, 0.3644], ["Cl", "2i", 0.3064, 0.189, 0.8944]], "relaxed_in": "r²SCAN+rVV10", "starting_structure": "a measured one from the Crystallography Open Database"}, "ground_state": {"method": "r²SCAN+rVV10", "program": "dft", "energy_above_hull_meV_per_atom": 465, "band_gap_eV": 3.04, "magnetic_order": "none"}, "notes_on_the_results": {"notes": ["With 2% less and more volume (steps of 0.02 in ln V), and the shape and atoms relaxed, the pressure changes by +0.42 and −0.36 GPa, which is a bulk modulus of 19.6 GPa. Each 1% of volume changes a by 0.30%, b by 0.07% and c by 0.40%, and the angles too.", "The r²SCAN+rVV10 gap changes by −33 meV when squeezed and by +32 meV when stretched, so dE/d ln V is 1.62 eV and dE/dP is −82.9 meV per GPa.", "The least direct gap changes by −30 meV when squeezed and by +29 meV when stretched, so its dE/d ln V is 1.47 eV and its dE/dP is −74.9 meV per GPa.", "The remaining notes are on the crystal's structure and ground state.", "The crystal's relaxation moved far from the starting structure."]}, "run_times": {"this_property": ["r²SCAN+rVV10 relaxation in a fixed cell, 11 runs (62 atoms, 75 k-points): from 21 s (1 step) to 3.7 min (12 steps) on 16 vCPUs (Intel Xeon), summing to 23 min.", "r²SCAN+rVV10 single point with band energies, 3 runs (62 atoms, 18 k-points, bands at 80 k-points): 20 to 40 s each on 16 vCPUs (Intel Xeon), summing to 97 s.", "Together these used 6.6 vCPU-hours."]}}